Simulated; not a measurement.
{"film": "amorphous Ga₂O₃", "defect": "one H in an oxygen vacancy", "method": "Plane-wave PAW DFT in VASP 6.6.1, with the potentials In_d, Ga_d_GW, Zn, O and H, at 450 eV, in a periodic amorphous cell of about 72 metal atoms, made self-consistent at the one k-point (¼, ¼, ¼). Each run begins with a rough one in PBEsol, which in a charged cell gives a BRMIX warning, as it starts from neutral atoms. Every run is a single point at a structure that r²SCAN relaxed in our DFT code, in a cell that a learned potential had quenched. A defect's structure is a minimum from a search about one site. It needn't be the lowest there, nor its charge the stable one. The cell has one defect for about 100 O, and a uniform background cancels any charge. Its O are matched to the perfect film's by the least movement, which also names any vacant site, and a distance from the defect is from the nearest of that site and its H. r²SCAN and LAK are meta-GGAs, and HSE06 is a screened hybrid. A shift is a core electron's binding energy, as XPS sees it, less its element's mean in the perfect cell. An initial-state shift has no hole, and is that of the depth of r²SCAN's 1s level, for the metals too. A shift with the hole comes from the cost in total energy of taking an electron from one atom's O 1s, In 3d, Ga 2p or Zn 2p shell and out of the cell, while the valence electrons relax, without spin, and the atoms and the other core electrons are held. That cost less the 1s level's depth is set against its mean over eight O, or two atoms of that metal, drawn at random from the perfect cell, and the difference is added to the initial-state shift. A defect's cell is aligned with the perfect one on the levels of the half of the atoms that lie furthest from the defect. The atoms described are any hydroxyl's O, the nearest metal to any H on metal and, where electrons are trapped, the nearby metal or pair of metals whose spheres gain most s electrons in r²SCAN. Beside an H, those must also match the metals that hold the electrons in our DFT code. If that leaves no O or no metal, the most changed one is added, which is that within 4 Å whose 1s level the defect moves most, up or down. In, Ga and Zn count as bonded to O within 2.65, 2.35 and 2.5 Å, and to H within 2.45, 2.2 and 2.25, and H to O within 1.3.", "film's_making": "The film is modelled by 8 cubic, periodic and stoichiometric cells of 180 atoms, with no surface and no hydrogen of their own. A learned potential cooled each from a melt, at 10 K/ps from 1,900 to 700 K, at no pressure. r²SCAN relaxed the cells to zero pressure, though a cube keeps a shear stress of about 1 GPa, and aged them: it put a vacancy (neutral, and +2) or a proton at each O, or a hydride beside each metal atom, relaxed, undid that and relaxed again, and kept any form that was over 0.04 eV lower with no O–O or metal–metal bond. A wider search can still find lower ones. A sputtered or ALD film isn't made so, and its structure may differ.", "known_errors": "An initial-state shift can have the wrong sign beside a defect: in our first 450 or so defects, r²SCAN's hole added 0.4 to 1.0 eV at a hydroxyl, and took 0.3 to 1.0 eV from a metal with trapped electrons, 0.2 ± 0.1 from a hydride's metal and 0.1 ± 0.2 from an O beside a vacancy. Beside a charged defect that was alone, with no free carriers, the shifts would be roughly 0.2 eV higher for each positive charge and lower for each negative one, which can be 100% of them, and that isn't added. The few drawn atoms leave the zero of the shifts with a hole unsure by about 0.04 eV, or 8% of a shift of 0.5 eV. In five defects' cells, a cutoff of 600 eV or four k-points moved r²SCAN's shifts by at most 0.01 eV, or 2% of their mean size. Between gases, such shifts were within about 5% of those of PySCF with all electrons, though each metal had only two or three gases. No larger cell was tried, and no second code has repeated a film.", "lab_check": "Against hydroxyls' measured O 1s shifts in eight crystalline hydroxides and oxyhydroxides, r²SCAN's were 14% (0.16 eV) off on average, mostly too small, which passes our bar of 25%. LAK's and HSE06's were 12% off. In amorphous InGaZnO₄, ZnGa₂O₄ and ZnAl₂O₄, seven separations of O 1s from a metal's line, less the same in that metal's own oxide, were 92% (0.23 eV) off in r²SCAN, which misses that bar, though the sources themselves scatter by 0.1 to 0.3 eV. The shifts of metal–metal bonds in GaSe and InSe had the right sign and were 33% too small, but are too few for a test. No shift at a vacancy or a hydride was checked.", "series": "XPS shifts: single H atoms in oxygen vacancies in amorphous Ga₂O₃", "cell": {"name": "cell 7, site 179", "atoms_with_no_defect": "Ga72 O108", "side_Å": 12.8, "film's_density_g/cm³": 5.26}, "charge": "+1", "hydrogen_is": "H on metal", "metals_about_the_vacant_site_in_the_perfect_film": "Ga3", "atoms_within_4_Å_of_the_defect_or_described_below,_by_their_numbers_in_this_cell,_xyz_in_Å": "the vacant site: 0.17 -0.39 0.00; H 179: 0.00 0.00 0.00; Ga 48: 1.26 1.09 -0.27; Ga 65: -0.36 -0.78 1.57; O 99: 1.34 -0.70 2.18; O 90: 2.80 0.29 0.31; O 152: -1.23 -2.34 1.35; O 114: -1.00 -0.59 -2.57; Ga 0: -1.17 -2.26 -1.68; Ga 59: 2.67 -1.56 0.78; O 169: -1.43 0.37 2.48; O 110: 1.75 0.99 -2.07; O 167: -0.68 2.44 -1.43; O 130: 1.04 2.71 0.63; O 137: -2.78 1.13 -0.19; O 123: -2.60 -1.58 -0.78; O 95: 1.42 -3.02 1.12; Ga 54: 0.52 0.27 -3.16; O 133: -0.22 -3.53 -0.91; Ga 38: -3.08 1.06 1.65; Ga 69: -3.36 -0.05 -1.59; O 117: 3.28 -2.32 -0.91; Ga 24: -0.21 -3.98 1.23; Ga 46: -3.10 -2.33 0.91; Ga 5: -2.53 2.72 -1.23; Ga 36: 1.56 0.40 3.61; O 96: 0.81 2.05 3.29", "atoms": [{"line": "O 1s of atom 133", "is": "the most changed O within 4 Å", "neighbours_(and_how_many_O_each_metal_has)": "Ga at 1.77 Å (4 O), Ga at 1.83 Å (4 O), Ga at 2.19 Å (6 O)", "from_the_defect_Å": 3.29, "in_the_perfect_film": "Ga at 1.82 Å (4 O), Ga at 1.82 Å (4 O), Ga at 2.15 Å (6 O)", "moved_from_there_Å": 0.1, "initial-state_shift_in_r²SCAN_eV": 0.21, "of_which_the_change_from_the_perfect_film_eV": 0.41, "shift_with_the_hole_eV": {"r²SCAN": 0.2, "LAK": 0.2, "HSE06": 0.19}}, {"line": "Ga 2p of atom 48", "is": "the nearest metal to an H on metal", "neighbours": "O at 1.83, 1.87 and 1.87 Å; H at 1.69 Å; nearest metal Ga at 2.99 Å", "from_the_defect_Å": 1.69, "in_the_perfect_film": "O at 1.84, 1.86, 1.87 and 1.89 Å; nearest metal Ga at 2.99 Å", "moved_from_there_Å": 0.1, "initial-state_shift_in_r²SCAN_eV": 0.42, "of_which_the_change_from_the_perfect_film_eV": 0.43, "shift_with_the_hole_eV": {"r²SCAN": 0.22, "LAK": 0.23, "HSE06": 0.24}}], "other_atoms_within_4_Å": {"columns": "the atom (and its neighbours), its distance from the defect in Å, its initial-state shift in r²SCAN, and the change in that from the perfect film, in eV", "rows": ["Ga 65 (3 O and 1 H, was 4 O) 1.70 0.29 0.53", "O 99 (Ga3) 2.50 -0.19 0.33", "O 90 (Ga3) 2.74 -0.50 0.17", "O 152 (Ga3) 2.75 -0.02 0.11", "O 114 (Ga3) 2.82 0.86 0.37", "Ga 0 (4 O) 2.85 0.71 0.76", "Ga 59 (5 O) 2.87 -0.14 -0.01", "O 169 (Ga3) 2.89 0.01 0.11", "O 110 (Ga3) 2.89 0.20 0.12", "O 167 (Ga3) 2.91 -0.59 0.01", "O 130 (Ga3) 2.97 0.42 0.06", "O 137 (Ga3) 3.01 -0.43 0.06", "O 123 (Ga3) 3.11 0.17 0.40", "O 95 (Ga3) 3.12 -0.96 -0.01", "Ga 54 (4 O) 3.22 -0.16 0.16", "Ga 38 (5 O) 3.65 -0.15 0.01", "Ga 69 (5 O) 3.71 0.29 0.10", "O 117 (Ga3) 3.77 -0.07 0.05", "Ga 24 (6 O) 3.82 -0.62 -0.01", "Ga 46 (5 O) 3.91 0.14 0.06", "Ga 5 (5 O) 3.91 -0.08 0.01", "Ga 36 (4 O) 3.95 0.29 0.15", "O 96 (Ga3) 3.96 0.55 0.09"]}, "initial-state_shifts_in_r²SCAN_of_the_cell's_107_O": {"mean_change_from_the_perfect_film_of_the_14_within_4_Å_eV": 0.16, "greatest_eV": {"here": 1.27, "at_the_same_sites_in_the_perfect_film": 0.9}, "number_over_+0.8_eV": {"here": 8, "at_the_same_sites_in_the_perfect_film": 2}}, "rough_addition_to_the_shifts_beside_the_defect_if_it_were_alone,_with_no_background_or_free_carriers,_as_a_point_charge_in_the_film's_calculated_static_permittivity_eV": 0.24, "mean_seconds_for_one_hole_on_16_vCPUs,_with_the_last_two_starting_from_r²SCAN's_orbitals": {"the start in PBEsol": 295, "r²SCAN": 416, "LAK": 409, "HSE06": 2840}, "run_times": ["r²SCAN ground state, with core levels and field gradients, in VASP, 2 runs (180 atoms): 981 to 1,113 s each on 16 vCPUs (AMD EPYC).", "single points with a core hole in r²SCAN, then LAK, then HSE06, in VASP, 2 runs (180 atoms): 3,057 to 4,866 s each on 16 vCPUs (AMD EPYC).", "LAK ground state, with core levels and field gradients, in VASP (180 atoms): 677 s on 16 vCPUs (AMD EPYC).", "HSE06 ground state, with core levels and field gradients, in VASP (180 atoms): 2,359 s on 16 vCPUs (AMD EPYC)."]}